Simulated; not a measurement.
{"formula": "Mg3WN4", "space_group": "Pmn2_1", "property": "band gap", "method": {"name": "HSE06, without phonons or spin–orbit coupling, but for the values that name the coupling", "program": "dft"}, "notes": ["HSE06's band edges were sought on its k-mesh, at points where the ground state's bands lie at or near their edges, and where its own levels pointed to a narrower gap. So a place that symmetry doesn't fix is usually taken from those bands, and is only rough.", "The change that spin–orbit coupling makes to the gap is from HSE06 made self-consistent with it.", "Coordinates of k are in the reciprocal axes of the conventional cell."], "structure": {"cell": {"a": 6.734, "b": 5.821, "c": 5.244}, "sites": [["Mg", "2a", 0, 0.1622, 0], ["Mg", "4b", 0.2477, 0.3312, 0.4994], ["W", "2a", 0, 0.8295, 0.4911], ["N", "2a", 0, 0.1361, 0.5978], ["N", "2a", 0, 0.8271, 0.1378], ["N", "4b", 0.2308, 0.6772, 0.5986]], "relaxed_in": "r²SCAN", "starting_structure": "a calculated one from the Open Quantum Materials Database"}, "values": {"band_gap_eV": 4.83, "gap_type": "indirect", "valence_top_at": "zone-boundary point k = (0, 0.5, 0)", "conduction_bottom_at": "near k = (0, 0.23, 0)", "least_direct_gap_eV": 4.98, "least_direct_gap_at": "near k = (0, 0.33, 0)", "band_gap_with_spin_orbit_eV": 4.81, "least_direct_gap_with_spin_orbit_eV": 4.91}, "ground_state": {"method": "r²SCAN", "program": "dft", "energy_above_hull_meV_per_atom": 0, "band_gap_eV": 4.12, "band_gap_with_spin_orbit_eV": 4.06, "magnetic_order": "none"}, "notes_on_the_results": {"notes": ["At their nearest, the two edges' k-points lie 0.29 Å⁻¹ apart."], "on_the_method": {"known_error": "In our tests on crystals other than halides to which it gave 4 to 6 eV, HSE06 missed 14 measured band gaps by 0.4 eV on average, nearly always too narrow, and 28 edges of absorption by as much, either way."}}, "run_times": {"this_property": ["HSE06 single point with band energies, 2 runs (16 atoms): 28 s (24 k-points, bands at 3 k-points) and 43 s (36 k-points, bands at 8 k-points) on 16 vCPUs (AMD EPYC).", "HSE06+SOC single point with band energies (16 atoms, 24 k-points, bands at 3 k-points): 2.0 min on 16 vCPUs (AMD EPYC).", "Together these used 51 vCPU-minutes."]}}